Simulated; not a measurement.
{"formula": "Ca3C3S", "space_group": "Cm", "property": "band gap under pressure", "method": {"name": "r²SCAN, from cells of slightly less and more volume with the shape and atoms relaxed, at 0 K", "program": "dft", "known_error": "In our tests of r²SCAN on nine mostly stiff crystals without moments, the gap's dE/d ln V was on average 1.0 eV from the measured one and its dE/dP 7 meV per GPa, though a soft crystal's error per GPa can be many times that."}, "notes": ["The remaining notes are on the crystal's structure and ground state.", "The gap in r²SCAN is typically 20 to 30% too narrow, by our tests."], "structure": {"cell": {"a": 5.466, "b": 5.386, "c": 8.433, "beta": 99.84}, "sites": [["Ca", "2a", 0, 0, 0], ["Ca", "2a", 0.156, 0, 0.6635], ["Ca", "2a", 0.5608, 0, 0.2959], ["C", "2a", 0.4798, 0, 0.9885], ["C", "2a", 0.5718, 0, 0.8511], ["C", "2a", 0.6781, 0, 0.7202], ["S", "2a", 0.071, 0, 0.3353]], "relaxed_in": "r²SCAN", "starting_structure": "a calculated one from the Open Quantum Materials Database"}, "values": {"gap_slope_with_pressure_meV_per_GPa": -43.4, "gap_slope_with_log_volume_eV": 2.41, "least_direct_gap_slope_with_log_volume_eV": 2.02, "hydrostatic_bulk_modulus_GPa": 55.5}, "ground_state": {"method": "r²SCAN", "program": "dft", "energy_above_hull_meV_per_atom": 79, "band_gap_eV": 1.12, "magnetic_order": "none"}, "notes_on_the_results": {"notes": ["With 2% less and more volume (steps of 0.02 in ln V), and the shape and atoms relaxed, the pressure changes by +1.14 and −1.08 GPa, which is a bulk modulus of 55.5 GPa. Each 1% of volume changes a by 0.15%, b by 0.21% and c by 0.62%, and the angles too.", "The r²SCAN gap changes by −49 meV when squeezed and by +47 meV when stretched, so dE/d ln V is 2.41 eV and dE/dP is −43.4 meV per GPa.", "The least direct gap changes by −41 meV when squeezed and by +39 meV when stretched, so its dE/d ln V is 2.02 eV and its dE/dP is −36.3 meV per GPa."]}, "run_times": {"this_property": ["r²SCAN relaxation in a fixed cell, 9 runs (7 atoms, 384 k-points): from 13 s (4 steps) to 20 s (5 steps) on 16 vCPUs (AMD EPYC), summing to 2.5 min.", "r²SCAN single point with band energies, 3 runs (7 atoms): from 13 s (72 k-points, bands at 77 k-points) to 17 s (96 k-points, bands at 80 k-points) on 4 vCPUs (AMD EPYC), summing to 47 s.", "Together these used 42 vCPU-minutes."]}}